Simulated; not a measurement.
{"formula": "SrCa4(PO4)3F", "space_group": "P6_3", "property": "lattice thermal conductivity", "of": {"temperature_K": 600}, "method": {"name": "the phonons' Boltzmann equation with three-phonon, four-phonon and isotope scattering, and wave-like tunnelling between branches, on forces from r²SCAN", "program": "The DFT code, phono3py 4.13 and FourPhonon 1.3, with our own scripts for the force constants", "known_error": "In our test of r²SCAN near 300 K on 7 crystals with such strongly damped phonons, it was typically a factor of 1.4 from the measured value, and mostly too low."}, "notes": ["Sr and Ca are ordered here on sites with like surroundings, over which a real sample may mix them at random. The conductivity is the ordered model's. Scattering by disorder is left out, so the disordered alloy's may be several times lower, above all where it mixes unlike masses.", "The conductivity is a mean over directions, for the perfect lattice as it is at 0 K, whether or not that survives to this temperature.", "The force constants were fitted to the forces in 48 randomly displaced supercells, with Born charges found by perturbation theory with r²SCAN.", "The strongest bonds set the cubic forces' share, which says little of a loosely held atom.", "The carriers' medians are weighted by the heat that each mode carries, and that of the free path needn't be the product of the other two. These medians follow whichever modes still carry the heat, so more scattering can raise them.", "Branches are counted from the lowest at each wavevector.", "The phonons' mesh has 125 wavevectors, and a listed mode's share of the heat is that of all its equivalent wavevectors together. The modes nearest Γ also stand for the longer waves that the mesh misses, so their shares, and those of the lowest frequencies, depend on the mesh. The four-phonon rates are sampled at random, so the lifetime and share of a mode that is scattered mostly that way can be far off.", "Tunnelling between branches is in the conductivity, and is left out of the shares of the heat and of the medians.", "An element's sites are numbered in the order in which the structure lists them.", "Wavevectors q are in the reciprocal axes of the conventional cell.", "The remaining notes are on the crystal's structure and ground state.", "The gap in r²SCAN is typically 20 to 30% too narrow, by our tests."], "caution": "Some of these results are doubtful; see the notes after them.", "structure": {"cell": {"a": 9.402, "c": 6.987}, "sites": [["Sr", "2b", "1/3", "2/3", -0.0023], ["Ca", "2b", "1/3", "2/3", 0.4977], ["Ca", "6c", 0.0071, 0.2476, 0.2475], ["P", "6c", 0.0278, 0.3927, 0.7497], ["O", "6c", 0.0752, 0.3247, 0.5756], ["O", "6c", 0.0956, 0.3517, 0.9293], ["O", "6c", 0.113, 0.5817, 0.7306], ["O", "6c", 0.1597, 0.6844, 0.2636], ["F", "2a", 0, 0, 0.2686]], "relaxed_in": "r²SCAN", "starting_structure": "a calculated one from the Materials Project"}, "values": {"conductivity_W_per_m_K": 1.1, "conductivity_by_axis_W_per_m_K": {"a": 1.1, "b": 1.1, "c": 1.1}, "isotopically_pure_conductivity_W_per_m_K": 1.1, "conductivity_in_100_nm_grains_W_per_m_K": 1.1, "frequency_below_which_heat_is_carried_in_100_nm_grains_cm-1": {"50%": 66, "90%": 328}, "percent_of_heat_by_the_lowest_three_branches_in_100_nm_grains": 50, "lattice_thermal_diffusivity_mm2_per_s": 0.38, "isochoric_heat_capacity_MJ_per_m3_K": 2.88, "heat_carriers": {"median_free_path_nm": 2.0, "median_speed_km_per_s": 3.1, "median_lifetime_ps": 0.78, "percent_of_heat_capacity_that_carries_half_the_heat": 0.47}, "frequency_below_which_heat_is_carried_cm-1": {"50%": 66, "90%": 323}, "percent_of_heat_by_frequency_cm-1": {"0 to 100": 66, "100 to 200": 17, "200 to 300": 5, "300 to 400": 5, "400 to 500": 1, "500 to 600": 3, "over 600": 4}, "percent_of_heat_by_branch": {"1": 8, "2": 42, "3": 4, "4": 9, "5": 1, "6": 2, "7 to 126": 35}, "modes_that_carry_the_most_heat": [{"branch": 2, "at": "q = (1/5, 0, 0)", "equivalent_wavevectors": 6, "frequency_cm-1": 31, "speed_km_per_s": 3.6, "lifetime_ps": 7.5, "percent_of_heat": 18.8}, {"branch": 2, "at": "q = (1/5, 0, 1/5)", "equivalent_wavevectors": 12, "frequency_cm-1": 48, "speed_km_per_s": 3.6, "lifetime_ps": 1.8, "percent_of_heat": 8.7}, {"branch": 4, "at": "q = (0, 0, 1/5)", "equivalent_wavevectors": 2, "frequency_cm-1": 67, "speed_km_per_s": 6.6, "lifetime_ps": 1.3, "percent_of_heat": 5.1}, {"branch": 2, "at": "q = (1/5, 1/5, 0)", "equivalent_wavevectors": 6, "frequency_cm-1": 52, "speed_km_per_s": 3.3, "lifetime_ps": 2.5, "percent_of_heat": 4.3}, {"branch": 2, "at": "q = (0, 0, 1/5)", "equivalent_wavevectors": 2, "frequency_cm-1": 33, "speed_km_per_s": 3.4, "lifetime_ps": 3.2, "percent_of_heat": 3.3}, {"branch": 1, "at": "q = (1/5, 0, 1/5)", "equivalent_wavevectors": 12, "frequency_cm-1": 45, "speed_km_per_s": 3.3, "lifetime_ps": 0.7, "percent_of_heat": 3.0}, {"branch": 2, "at": "q = (2/5, 0, 0)", "equivalent_wavevectors": 6, "frequency_cm-1": 57, "speed_km_per_s": 2.8, "lifetime_ps": 1.9, "percent_of_heat": 2.2}, {"branch": 1, "at": "q = (0, 0, 1/5)", "equivalent_wavevectors": 2, "frequency_cm-1": 33, "speed_km_per_s": 3.3, "lifetime_ps": 1.8, "percent_of_heat": 1.8}], "heat_capacity_weighted_anharmonic_linewidth_percent_of_frequency": 7.6, "that_linewidth_without_four_phonon_scattering_percent": 4.3, "cubic_forces_at_classical_thermal_displacements_percent_of_harmonic": 19, "four_phonon_percent_of_heat_carrying_phonons_scattering": 34, "tunnelling_percent_of_conductivity": 72}, "ground_state": {"method": "r²SCAN", "program": "dft", "energy_above_hull_meV_per_atom": 4, "magnetic_order": "none"}, "notes_on_the_results": {"notes": ["The conductivity would be 27% higher without four-phonon scattering, and unchanged in the relaxation-time approximation.", "Our own correction for the longest sound waves, which phono3py's mesh samples poorly, gives 5% of the conductivity.", "The grains' walls are taken to scatter every phonon. The conductivity in grains includes 0.78 W/(m K) of tunnelling, which was calculated again with the walls' scattering added to the modes' widths.", "Tunnelling isn't calculated again for the mean values without four-phonon scattering and with one isotope of each element, but is held at 0.78 W/(m K).", "By the fitted force constants, the lowest optical mode at Γ is 46 cm⁻¹, with 55% of its kinetic energy on O (30% on O1 and 14% on O3) and 32% on Ca (23% on Ca1); and the lowest mode of the waves that double the cell, at M, is 51 cm⁻¹, with 47% of its kinetic energy on O (27% on O1), 22% on F and 21% on Ca (13% on Ca2). A mode can be low because its atoms are heavy, so these shares needn't show which atom is held most loosely.", "At 600 K its phonons are strongly damped. Heat then also shifts their frequencies, which is left out, and can change the value by a third or more.", "A separate calculation of its harmonic spectrum, by frozen waves, found no imaginary mode at its own wavevectors."]}, "run_times": {"this_property": ["Drawing of randomly displaced supercells: 4 s on 4 vCPUs (AMD EPYC).", "r²SCAN single point, 52 runs: from 9 s (126 atoms, 2 k-points) to 41 s (210 atoms, 4 k-points) on 16 vCPUs, summing to 16 min.", "r²SCAN DFPT permittivity and Born charges with their ground state (42 atoms, 36 k-points, further k-points of its own for the field's response): 36 s on 16 vCPUs (AMD EPYC).", "phono3py and FourPhonon, phonon Boltzmann transport with three-phonon scattering and randomly sampled four-phonon processes, after a fit of force constants to given forces (42 atoms, 125 three-phonon q-points): 7.5 min on 16 vCPUs (Intel Xeon).", "Together these used 6.5 vCPU-hours."]}}